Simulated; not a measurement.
{"formula": "BaCa2AgF8", "space_group": "P-1", "property": "band gap", "method": {"name": "HSE06, without phonons or spin–orbit coupling", "program": "dft", "known_error": "We have no test on such magnets, and in our tests on 44 magnetic insulators of 3d metals HSE06 missed the measured gap by 0.7 eV on average."}, "notes": ["The least direct gap is taken within one spin.", "HSE06's band edges were sought on its k-mesh, at points where the ground state's bands lie at or near their edges, and where its own levels pointed to a narrower gap. So a place that symmetry doesn't fix is usually taken from those bands, and is only rough.", "Coordinates of k are in the reciprocal axes of the conventional cell.", "The remaining notes are on the crystal's structure and ground state.", "r²SCAN can choose the wrong magnetic order, or give one to a crystal that really has none."], "caution": "The crystal's structure or ground state is in some doubt; see the notes after the results.", "structure": {"cell": {"a": 4.028, "b": 5.762, "c": 7.907, "alpha": 86.18, "beta": 89.67, "gamma": 86.34}, "sites": [["Ag", "1a", 0, 0, 0], ["Ba", "1b", 0, 0, 0.5], ["Ca", "2i", 0.496, 0.4886, 0.7598], ["F", "2i", 0.0223, 0.3209, 0.2523], ["F", "2i", 0.0454, 0.2173, 0.7811], ["F", "2i", 0.4326, 0.7518, 0.9845], ["F", "2i", 0.5096, 0.7209, 0.4843]], "relaxed_in": "r²SCAN", "starting_structure": "a calculated one from the Alexandria database"}, "values": {"band_gap_eV": 3.0, "gap_type": "between opposite spins", "valence_top_at": "zone-boundary point k = (0.5, 0, 0.5)", "conduction_bottom_at": "near k = (0.2, 0.26, 0.01)", "least_direct_gap_eV": 3.18, "least_direct_gap_at": "Γ", "sizes_of_the_largest_moments_within_atomic_spheres_μB": {"Ag": 0.62}}, "ground_state": {"method": "r²SCAN", "program": "dft", "energy_above_hull_meV_per_atom": 68, "band_gap_eV": 1.27, "magnetic_order": "ferromagnetic", "kind_of_order_is_decided_in_this_method": false}, "notes_on_the_results": {"notes": ["The valence top is in the majority spin, and the conduction bottom in the other.", "The remaining notes are on the crystal's structure and ground state.", "The magnetic order is undecided, since the lowest states are too close to rank with confidence.", "The gap depends on the order: in r²SCAN and on the same k-points, another state, with opposed spins and no net moment, has a gap that is 0.08 eV wider."]}, "run_times": {"this_property": ["HSE06 single point with band energies (12 atoms, 36 k-points, bands at 6 k-points, spin-polarised): 32 s on 16 vCPUs (AMD EPYC)."]}}